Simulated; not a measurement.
{"formula": "Ca2BiF", "space_group": "P2_1/c", "property": "point defect", "of": {"defect": "Bi on F's site"}, "method": {"name": "r²SCAN+rVV10 supercell at one k-point, searched from several starting structures in PBEsol, relaxed in VASP, given its energies by single points in our DFT code, corrected for its size, and set against HSE06's band edges", "program": "VASP 6.6.1 for the supercells' structures, with our DFT code for their energies, our DFT code for the band edges and the permittivity, and pydefect 0.10.1 for the correction", "known_error": "This sort of defect wasn't checked systematically, but donors' levels deeper than 0.1 eV were 0.4 eV from measured ones on average, and anion vacancies' 0.6 eV; formation energies were 0.5 eV off for Schottky and Frenkel pairs, nearly all in halides, and a like calculation of neutral oxygen vacancies was 0.8 eV off. All those tests but the oxygen vacancies' had VASP's energies for the supercells, and not our DFT code's. The cells weren't relaxed again in our DFT code, which would usually change the energies only slightly. A capture's relaxation and emission peak are more sensitive to that."}, "notes": ["Charges from +2 to −2 were calculated, in a supercell of 48 atoms whose images lie 9.7 Å apart. There, at one mean-value k-point, away from Γ, VASP relaxed 19 defect structures with PBEsol, and then, with r²SCAN+rVV10, the best at each charge that the defect held. A relaxation stops, often at its first step in the second functional, once it is predicted to gain under 4 meV more in the first or 8 meV in the second, and that gain is counted. One that runs out of steps may have up to 50 meV left. The size correction (after Kumagai and Oba) uses a static permittivity of 13 to 29 by axis.", "The remaining notes are on the crystal's structure and ground state.", "Without spin–orbit coupling, the gap in r²SCAN+rVV10 of a compound of Pb, Bi or Po can be far wider than the real one, as it is in PbTe and Bi₂Te₃.", "With spin–orbit coupling a gap in r²SCAN+rVV10 is usually too narrow, so it needn't be nearer the real one than the gap without."], "caution": "Some of these results are doubtful; see the notes after them.", "values": {"host_band_gap_eV": 1.56, "stable_charges": [2, 1, 0, -1], "transition_levels": [{"charges": "+2/+1", "above_valence_band_eV": 0.21, "below_conduction_band_eV": 1.35}, {"charges": "+1/0", "above_valence_band_eV": 0.25, "below_conduction_band_eV": 1.31}, {"charges": "0/-1", "above_valence_band_eV": 1.24, "below_conduction_band_eV": 0.32}], "formation_energy_with_fermi_level_at_valence_band_top_eV": {"+2": null, "+1": 1.82, "0": null, "-1": 3.31, "-2": 5.24}, "formation_energy_with_fermi_level_in_mid_gap_eV": 2.08, "growth_for_these_energies": {"favours_the_defect": "most", "chemical_potentials_from_elements_at_0_K_eV": {"Bi": -0.63, "F": -5.74}, "in_equilibrium_with": ["the phases into which the crystal would decompose, in its place", "solid CaF₂ from the Materials Project", "solid Ca₅Bi₃F (structure by analogy)", "solid Ca₂BiF₂ from Alexandria"]}, "opposite_growth": {"chemical_potentials_from_elements_at_0_K_eV": {"Bi": -1.96, "F": -6.18}, "in_equilibrium_with": ["the phases into which the crystal would decompose, in its place", "solid CaF₂ from the Materials Project", "solid Ca₅Bi₃F (structure by analogy)", "solid Ca₅Bi₃ from the Materials Project"], "adds_to_formation_energy_eV": 0.89}, "unpaired_electrons": {"+2": null, "+1": 1, "0": null, "-1": 1}, "capture_of_a_carrier": {"charge_before": -1, "captures": "hole", "zero_phonon_line_eV": 1.24, "relaxation_energy_eV": 0.46, "mean_phonon_energy_meV": 23, "huang_rhys_factor": 20.1, "classical_barrier_to_nonradiative_capture_eV": 0.34, "emission_peak_if_radiative_eV": 0.79, "emission_width_at_300_K_eV": 0.37}}, "structure": {"cell": {"a": 9.001, "b": 6.67, "c": 7.064, "beta": 101.91}, "sites": [["Ca", "4e", 0.0428, 0.2398, 0.3807], ["Ca", "4e", 0.3574, 0.5064, 0.2185], ["Bi", "4e", 0.2821, 0.5113, 0.688], ["F", "4e", 0.0993, 0.0449, 0.6561]], "relaxed_in": "r²SCAN+rVV10", "starting_structure": "a calculated one from the Alexandria database"}, "ground_state": {"method": "r²SCAN+rVV10", "program": "our DFT code", "energy_above_hull_meV_per_atom": 18, "magnetic_order": "none"}, "notes_on_the_results": {"notes": ["Aligned by the mean electrostatic potential, HSE06's valence-band top lies 0.11 eV below r²SCAN+rVV10's, and its conduction-band bottom level with r²SCAN+rVV10's, whose gap is 1.45 eV with the supercell's settings. These values leave out spin–orbit coupling, which narrows the ground state's gap by 0.42 eV. Unless it is said below, a deep level stays put while those edges move, so its depth changes by that edge's shift.", "The formation energies and levels are from single points in our DFT code with r²SCAN+rVV10, at the same k-point, on the structures that VASP relaxed: the perfect cell's and the defect's at charges of +2, +1, 0, −1 and −2. The elements' energies are our DFT code's too, as the chemical potentials are. The structures, the spins, the orbitals that decide which states count and the relaxation that follows a capture are VASP's. So are r²SCAN's own gap and band edges above.", "At a charge of −1, with one unpaired electron and 66% of the atoms' spin on four Ca, it has 6 Ca at 3.03 to 3.49 Å, 2 Bi at 3.09 to 3.54 Å and 1 F at 3.65 Å, where F had 4 Ca at 2.27 to 2.31 Å and 1 F at 2.61 Å (of which 1 Ca is now 5.27 Å away and 1 F is now 5.16 Å away), and lies 3.1 Å off the site, and one Bi atom has moved 2.3 Å away from the defect's site, and two Bi have formed a bond of 3.15 Å. At a charge of 0, it has 6 Ca at 3.01 to 3.58 Å, 2 Bi at 3.09 to 3.48 Å and 1 F at 3.65 Å, where F had 4 Ca at 2.27 to 2.31 Å and 1 F at 2.61 Å (of which 1 Ca is now 5.12 Å away and 1 F is now 4.76 Å away), and lies 2.9 Å off the site, and one Bi atom has moved 2.1 Å away from the defect's site, and two Bi have formed a bond of 3.20 Å. At a charge of +1, with one unpaired electron and 79% of the atoms' spin on three Bi, it has 6 Ca at 3.07 to 3.49 Å, 2 Bi at 3.13 to 3.60 Å and 1 F at 3.71 Å, where F had 4 Ca at 2.27 to 2.31 Å, 1 F at 2.61 Å and 1 Bi at 3.80 Å (of which 1 Ca is now 5.15 Å away and 1 F is now 4.76 Å away), and lies 2.9 Å off the site, and one Bi atom has moved 2.3 Å away from the defect's site, and two Bi have formed a bond of 3.16 Å. At a charge of +2, it has 2 Bi at 2.95 to 3.03 Å and 4 Ca at 2.97 to 3.56 Å, where F had 4 Ca at 2.27 to 2.31 Å and 1 F at 2.61 Å (of which 1 Ca is now 4.39 Å away and 1 F is now 4.17 Å away), and lies 2.1 Å off the site, and one Ca atom has moved 1.3 Å away from the defect's site.", "These energies put the crystal 18 meV per atom above its competing phases of other formulas, which is within the functional's error, so it is taken as level with them, which narrows the chemical potentials' range or fixes them.", "At a charge of −1 the defect can capture a hole from the valence-band top, which frees 1.24 eV. The atoms then move, by 5.8 amu^½ Å in mass-weighted distance, and give 0.46 eV to phonons, so the emission peaks at 0.79 eV. Of that relaxation, 0.13 eV is the correction for the cell's size, mostly for the ions' polarisation beyond it. The motion and its forces are only those within the cell. By the forces that set off that motion, the phonons' mean energy is 23 meV, and so the Huang–Rhys factor is 20. That makes the band 0.24 eV wide at half its height in the cold, and 0.37 eV at 300 K. The two states' parabolas cross 0.34 eV up, which is the classical barrier to capture without light. Any error in HSE06's gap passes into these energies. Stiff modes rule the phonons' mean energy, so the Huang–Rhys factor is a lower bound. In our tests in GaN, this method's emission peaks were 0.15 to 0.9 eV too low.", "At a charge of +2 and 0 at least one starting structure didn't settle, or rearranged the whole cell, and is left out. That near the valence-band top, and at so high a charge, (+2/+1) may not lie in the gap at all, given the error of the correction for the cell's size.", "F₂ is taken as no richer than at 1000 K and 1 bar, and all else is at 0 K. The supercell's shape and volume were held, and the strain around this Bi reaches its images, so the formation energies may be too high or too low.", "The charge +1 is stable by only 0.02 eV, which is within this method's error, so it may not be stable at all. At a charge of −1, 0, +1 and +2 it has moved so far that it is really an interstitial beside a vacancy. Only the nearest neighbours are listed, so longer bonds may be left out.", "With two or more holes, this defect may have a lower structure than the search found, since the atoms around it can then bond or move in more ways than were tried. So the values that this is likeliest to change aren't given, and the others are for the structures that were found."]}, "run_times": {"this_property": ["Our DFT code, r²SCAN single point (16 atoms, 24 k-points): 14 s on 4 vCPUs (AMD EPYC).", "Our DFT code, r²SCAN single point (16 atoms, 90 k-points): 11 s on 16 vCPUs (AMD EPYC).", "Our DFT code, r²SCAN single point with band energies (16 atoms, 24 k-points, bands at 74 k-points): 17 s on 16 vCPUs (AMD EPYC).", "Our DFT code, r²SCAN single point with band energies, 3 runs (16 atoms): from 17 s (24 k-points, bands at 10 k-points) to 24 s (24 k-points, bands at 22 k-points) on 4 vCPUs (AMD EPYC), summing to 62 s.", "Our DFT code, HSE06 single point with band energies (16 atoms, 40 k-points, bands at 2 k-points): 2.1 min on 32 vCPUs (AMD EPYC).", "Our DFT code, r²SCAN DFPT Γ-point phonons, permittivity and Born charges with their ground state (16 atoms, 36 k-points, 100-point k-mesh for the density and further k-points of its own for the field's response): 2.0 min on 16 vCPUs (AMD EPYC).", "pydefect, finite-size charge corrections, 19 runs: 2 to 3 s each on 4 vCPUs (AMD EPYC), summing to 43 s.", "Our DFT code, r²SCAN+rVV10 single point, 6 runs (48 atoms, 1 k-point): from 36 s to 2.0 min (spin-polarised, charged cell) on 4 vCPUs (Intel Xeon), summing to 7.5 min.", "Our DFT code, r²SCAN+rVV10 single point with band energies (16 atoms, 48 k-points, bands at 4 k-points): 45 s on 4 vCPUs (Intel Xeon).", "Its runs, timed or not, include those on the perfect crystal, and any on an element, but not those behind its hull of competing phases."]}}